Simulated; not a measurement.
{"title": "Selective deposition: binding and first reactions of BuCN [pentanenitrile] on bare W(110)", "notation": "A star marks what is bound to the surface.", "series": [{"series": "Selective deposition: BuCN [pentanenitrile] on each surface", "what_changes": "the surface"}, {"series": "Selective deposition: each inhibitor on bare W(110)", "what_changes": "the inhibitor"}], "method": {"slab": "The slab was cut from the bulk crystal, with 4 atomic layers. The lowest 2 are held at the bulk's places. For this record DFT relaxed all but the 32 held atoms of the slab's 64 (W₆₄), in a periodic cell of 10.95 by 10.95 Å at 109° (1.13 nm²) that is 27.5 Å high.", "dft": "Plane-wave PAW DFT, with a cutoff of 510 eV (around which the plane waves fade out), a 3×3 mesh of k-points centred on Γ, Gaussian smearing of 0.2 eV and a dipole correction. Each gas is one molecule in a box, at the same cutoff. Structures were converged on r²SCAN+rVV10's own forces, to 0.03 eV/Å unless a doubt says otherwise, by our optimiser, in which a learned potential only chooses the next point. Each energy is then a single point with a search for lower electronic states, magnetic ones included. The values in optB88-vdW, rev-vdW-DF2 and RPBE are such single points on r²SCAN+rVV10's structures, and not those methods' own minima or saddles. RPBE has no dispersion term, so can put a state that dispersion binds, as it does a large adsorbed molecule, far too high.", "search_for_poses": "Poses of the whole molecule were proposed by the learned potential PET-MAD-S 1.6.0 and another learned potential, from 240 starts and by brief heating. DFT relaxed 6 of the lowest. The bound state is the lowest that stayed whole, of those and of the reactions' own starts, and a lower one may exist.", "search_for_reactions": "The sorts of reaction were chosen by rule, from the molecule's groups and the face's sites. Each was searched with the potential PET-MAD (PET-MAD-S 1.6, learned from r²SCAN without spin), with D3(BJ) added, from many docked starts at a few sites of each kind and from the lowest poses, by climbing from half-made bonds and by driving them. DFT followed the likeliest paths of the likeliest sorts, going by their tops and by how firmly their products are held. A product is its own path's, and a lower one may lie at another site. A saddle has a negative curvature in DFT, and was followed down on both sides. No barrier was searched for between the gas, the bound state and a path's own start. A lower path, or another reaction altogether, may exist.", "warnings": "The optimiser's points go through the program's interface for dynamics, which can warn of a trajectory's energy whenever the search jumps to an unrelated structure. A real change of electronic state at a given structure shows against its single point, and is then listed as a doubt.", "states": "All of these are r²SCAN+rVV10's, unless a key names another method. An atom's number is its place in the cell, and a bonded neighbour is any atom within about 1.3 times the sum of the covalent radii, which at a saddle can be a mere contact. Energies count from the surface before the step, with any arriving gas far away. An imaginary wavenumber is from DFT's curvature along a direction that the optimiser's model gave, so its size is a lower limit. Where a molecule has no bound empty level, its LUMO is a state of its box. A d band's centre is taken from 10 eV below the Fermi level to 5 eV above. The dipole is the whole cell's, and is positive where its positive end is on top. Lists of vibrations hold the other atoms still, and so can give a smaller imaginary one. Positions are those of the molecule and the atoms that hold it, with the vacuum along +z."}, "known_errors": ["This method's transition states missed our check against measurements: r²SCAN+rVV10 put 18 of 19, mostly of small molecules on silicon and metals, lower against the gas than experiments do, and was off by 0.38 eV on average (76% of their mean size, or 3.7 decades in a rate at 250 °C), and rev-vdW-DF2 by 0.30 eV (59%). A second check judged r²SCAN+rVV10's mean errors by pass marks that we fixed beforehand. Its measurements are mostly of small molecules, and its desorptions mostly of weakly bound ones, near 200 K. The 55 free-energy barriers to desorption from metals were 22% off, mostly too high, which passes, but is no better than guessing one value for all (rev-vdW-DF2 was 30% off, mostly too low, and misses). Without Au and Ag r²SCAN+rVV10's error is 32%, which would miss. The 31 on bare oxides and graphite were 18% off, which passes (rev-vdW-DF2 was 29% off, and misses). The 20 prefactors of desorption were 1.5 decades off, mostly too high, which only just passes, but is no better than guessing one value for all. The 16 free-energy barriers to a first reaction on metals were 26% off, mostly too low, which misses (rev-vdW-DF2 was 26% off, mostly too low, and misses). The 14 free-energy barriers to a layer's decomposition on metals were 51% off, mostly too high, which misses, and is no better than guessing one value for all (rev-vdW-DF2 was 50% off, and misses). The worst was four times too high, in a perfect layer that left its fragments no free site, and 3 more layers gave no value. The 10 chances that a precursor reacts at a collision were 4.2 decades off, too high in 8, which misses, and is no better than guessing one value for all (rev-vdW-DF2 was 4.0 decades off, too high in 8, and misses). About half of those references are our estimates from the dose that saturates a face, whereas the calculation is for its best site. The 12 chances that H₂ or CH₄ reacts at a collision with a metal were 1.6 decades off, too high in 12, which passes (rev-vdW-DF2 was 1.0 decades off, too high in 10, and passes). The 43 full layers' densities were 27% off, which misses. On metals the outcome was right for 42 of 43 molecules that react on heating, and 18 of 27 that leave whole, which misses. Another 5 of its slowest cases hadn't ended. No rate was checked for a precursor of Mo, Ru or Hf, on a native oxide, or for any precursor on a layer.", "In r²SCAN+rVV10, 39 bound states moved by 0.02 eV on average (1% of the binding), and by 0.2 eV at most. The tops of 34 fastest reactions moved by 0.11 eV (11% of the barrier): four were lower by 0.1 to 0.5 eV, and three were higher, the worst by 0.8 and 1.2 eV. Once a slower reaction's top fell by 0.5 eV, which made it the fastest. Both searches share their potentials and their rules for sites, so they can miss the same path.", "Outside the rates, energies are electronic ones, extrapolated to no smearing, with no zero-point, thermal or entropy terms and no spin–orbit coupling. They hold for this slab and coverage, and the slab's size wasn't varied for this case.", "The face is one ideal slab, without steps, defects or impurities other than any that its description names, and it carries one such molecule in each cell.", "These are calculated steps on ideal slabs, and no forecast of whether or where a film grows, even where the methods agree. A rule that we built on such steps called 22 of 50 published cases of selective deposition rightly (44%), where always saying “no selectivity” gets 25."], "binding": {"value": {"quantity": "adsorption energy, which is negative where it binds. With its sign turned it's the barrier to desorption, if none lies in the way of adsorption", "eV": {"r²SCAN+rVV10": -4.14, "optB88-vdW": -3.53, "rev-vdW-DF2": -3.66, "RPBE": -2.25}, "agreement": "The slab's 3 methods with dispersion agree on the sign, and span 0.61 eV, or 15% of r²SCAN+rVV10's value. RPBE, without dispersion, has the same sign as r²SCAN+rVV10."}, "relaxed_poses_above_the_lowest_in_r²SCAN+rVV10_eV": "0.00, 0.00, 0.02, 0.03, 0.07, 0.11. These are the relaxations' own energies, before any search for a lower magnetic state.", "held_by": "3 bonds between its N and the face's W and 3 bonds between its C and the face's W", "shortest_distances_Å": {"its N to the face's W": 2.01, "its C to the face's W": 2.19}, "its_most_stretched_bond": "C–N, by 20%", "states": {"the surface alone": {"bonded_neighbours_Å": {"W50": "10 W at 2.68 to 3.16", "W53": "10 W at 2.68 to 3.16"}, "bader_charges_e": {"W50": -0.06, "W53": -0.06}, "work_function_eV": 4.99, "d_band_centres_from_the_fermi_level_eV": {"W50": -0.2, "W53": -0.2}, "dipole_e_Å": 0.06}, "the free molecule": {"bonded_neighbours_Å": {"C69": "N70 1.15, C68 1.45", "N70": "C69 1.15"}, "bader_charges_e": {"C69": 0.95, "N70": -1.26}, "homo_lumo_gap_eV": {"r²SCAN+rVV10": 7.71}}, "the bound molecule": {"bonded_neighbours_Å": {"W50": "N70 2.01, 10 W at 2.69 to 3.19", "W53": "C69 2.19, 10 W at 2.70 to 3.18", "C69": "N70 1.38, C68 1.52, W53 2.19, W49 2.30, W54 2.33", "N70": "C69 1.38, W50 2.01, W49 2.17, W54 2.17"}, "bader_charges_e": {"W50": 0.38, "W53": 0.29, "C69": -0.16, "N70": -1.42, "sum over the atoms from the gas": -1.48}, "work_function_eV": 4.3, "dipole_e_Å": 0.49}}, "vibrations": {"method": "r²SCAN+rVV10, harmonic, with imaginary wavenumbers written as negative", "moving_atoms": "C5H9N", "zero_point_energy_less_the_reactants_eV": -0.03, "wavenumbers_per_cm": [3094, 3074, 3043, 3039, 3023, 3004, 2993, 2990, 2752, 1485, 1482, 1470, 1452, 1397, 1395, 1364, 1328, 1313, 1265, 1226, 1218, 1183, 1115, 1090, 1059, 1014, 954, 922, 837, 831, 696, 635, 534, 422, 386, 374, 317, 268, 255, 203, 135, 98, 97, 54, 29]}, "positions_Å": "W49 3.63 5.13 12.65; W50 2.70 7.77 12.71; W53 6.41 5.16 12.69; W54 5.50 7.76 12.68; C65 3.36 2.47 16.55; C66 4.51 3.32 16.02; C67 4.33 4.81 16.28; C68 5.40 5.70 15.64; C69 5.08 6.04 14.19; N70 3.99 6.85 13.94; H71 2.42 2.76 16.08; H72 3.53 1.41 16.34; H73 3.25 2.60 17.63; H74 4.58 3.16 14.92; H75 5.47 2.98 16.41; H76 4.35 4.96 17.37; H77 3.34 5.13 15.95; H78 6.38 5.22 15.70; H79 5.48 6.65 16.18"}, "reactions": [{"sort": "scission of one of its C–H bonds", "equation": "BuCN → C₅H₈N* + H*, by C–H scission", "reacting_bonds": {"where_the_path's_search_began": "at a C bonded to two C and two H, over one W atom", "bonds_to_break": ["C66–H74"], "pairs_that_the_search_drew_together": ["H74–W52", "C66–W52"]}, "outcome": "One saddle was found on the path.", "values": [{"quantity": "barrier, from the bound molecule to the highest saddle", "eV": {"r²SCAN+rVV10": 0.77, "optB88-vdW": 0.87, "rev-vdW-DF2": 0.77, "RPBE": 1.05}, "agreement": "The slab's 3 methods with dispersion span 0.10 eV, or 13% of r²SCAN+rVV10's value."}, {"quantity": "energy of the highest saddle, from the reactants apart", "eV": {"r²SCAN+rVV10": -3.37, "optB88-vdW": -2.66, "rev-vdW-DF2": -2.89, "RPBE": -1.2}, "agreement": "The slab's 3 methods with dispersion agree on the sign, and span 0.71 eV, or 21% of r²SCAN+rVV10's value. RPBE, without dispersion, has the same sign as r²SCAN+rVV10."}, {"quantity": "reaction energy with all the products on the surface, from the reactants apart", "eV": {"r²SCAN+rVV10": -4.5, "optB88-vdW": -3.62, "rev-vdW-DF2": -3.88, "RPBE": -2.04}, "agreement": "The slab's 3 methods with dispersion agree on the sign, and span 0.88 eV, or 20% of r²SCAN+rVV10's value. RPBE, without dispersion, has the same sign as r²SCAN+rVV10."}], "states": [{"state": "the path's start", "is": "a minimum", "energy_eV": -4.14, "lengths_Å": {"C66–H74": 1.11, "H74–W52": 2.34, "C66–W52": 3.45}, "bonded_neighbours_Å": {"W52": "10 W at 2.68 to 3.18", "C66": "H75 1.10, H74 1.11, C65 1.52, C67 1.52", "H74": "C66 1.11"}, "bader_charges_e": {"W52": -0.01, "C66": 0.07, "H74": -0.09, "sum over the atoms from the gas": -1.48}, "work_function_eV": 4.3, "dipole_e_Å": 0.49, "other_bonds_since_the_reactants": "W49–C69, W49–N70, W50–N70, W53–C69, W54–C69 and W54–N70 formed"}, {"state": "the saddle", "is": "a saddle", "energy_eV": -3.37, "lengths_Å": {"C66–H74": 1.59, "H74–W52": 1.81, "C66–W52": 2.45}, "imaginary_wavenumber_per_cm": 976, "bonded_neighbours_Å": {"W52": "H74 1.81, C66 2.45, 10 W at 2.72 to 3.22", "C66": "H75 1.10, C65 1.52, C67 1.53, W52 2.45", "H74": "W52 1.81, W64 2.13"}, "bader_charges_e": {"W52": 0.29, "C66": -0.2, "H74": -0.22, "sum over the atoms from the gas": -1.86}, "work_function_eV": 4.25, "dipole_e_Å": 0.52, "other_bonds_since_the_reactants": "W49–C69, W49–N70, W50–N70, W53–C69, W54–C69, W54–N70 and W64–H74 formed"}, {"state": "the path's end", "is": "a minimum", "energy_eV": -4.5, "lengths_Å": {"C66–H74": 2.94, "H74–W52": 2.04, "C66–W52": 2.27}, "bonded_neighbours_Å": {"W52": "H74 2.04, C66 2.27, 10 W at 2.68 to 3.20", "C66": "H75 1.15, C65 1.54, C67 1.57, W52 2.27, W56 2.58", "H74": "W64 1.92, W63 2.03, W52 2.04"}, "bader_charges_e": {"W52": 0.41, "C66": -0.35, "H74": -0.49, "sum over the atoms from the gas": -2.42}, "work_function_eV": 4.2, "dipole_e_Å": 0.55, "other_bonds_since_the_reactants": "W49–C69, W49–N70, W50–N70, W53–C69, W54–C69, W54–N70, W56–C66, W56–H75 and 2 more formed"}], "vibrations_at_its_top": {"method": "r²SCAN+rVV10, harmonic, with imaginary wavenumbers written as negative", "moving_atoms": "C5H9N", "zero_point_energy_less_the_reactants_eV": -0.21, "wavenumbers_per_cm": [3067, 3050, 3037, 3005, 2985, 2981, 2957, 2932, 1778, 1473, 1468, 1454, 1448, 1387, 1344, 1323, 1272, 1231, 1215, 1180, 1112, 1094, 1040, 1017, 972, 925, 870, 832, 800, 615, 547, 513, 430, 402, 378, 369, 321, 314, 230, 212, 169, 131, 107, 63, -977]}, "positions_Å": {"the saddle": "W49 3.63 5.16 12.61; W50 2.70 7.77 12.70; W52 4.56 2.56 12.79; W53 6.43 5.16 12.67; W54 5.50 7.76 12.70; W64 1.82 2.59 12.63; C65 3.76 1.81 16.00; C66 4.46 2.90 15.21; C67 4.23 4.27 15.84; C68 5.26 5.37 15.52; C69 5.05 5.97 14.15; N70 3.99 6.83 13.95; H71 2.67 1.96 16.01; H72 3.95 0.82 15.57; H73 4.10 1.80 17.04; H74 3.35 2.89 14.08; H75 5.53 2.69 15.16; H76 4.22 4.13 16.92; H77 3.22 4.64 15.58; H78 6.28 4.95 15.60; H79 5.20 6.17 16.27", "the path's end": "W49 3.62 5.13 12.63; W50 2.72 7.74 12.72; W52 4.60 2.59 12.73; W53 6.45 5.19 12.61; W54 5.50 7.76 12.70; W56 7.28 2.59 12.73; W63 2.74 -0.01 12.64; W64 1.83 2.60 12.63; C65 5.44 1.36 15.52; C66 5.66 2.67 14.74; C67 5.11 3.82 15.64; C68 5.55 5.28 15.42; C69 5.10 5.91 14.11; N70 4.03 6.79 13.99; H71 4.39 1.23 15.76; H72 5.78 0.46 14.97; H73 6.02 1.35 16.45; H74 3.09 1.67 13.74; H75 6.80 2.83 14.76; H76 5.39 3.58 16.68; H77 4.01 3.77 15.61; H78 6.65 5.32 15.47; H79 5.19 5.89 16.26"}}], "rates": {"about": "Rates are by transition-state theory, from each named method's energies on r²SCAN+rVV10's structures, with a value for each temperature. The spread is the range of the methods' logarithms. rev-vdW-DF2 and optB88-vdW are close kin, so their agreement shows little. Gases are ideal, with their translation, rigid rotation, symmetry number and spin. Calculated vibrations are r²SCAN+rVV10's harmonic ones, of the whole molecule and of the surface's light atoms that it engages. A small imaginary one counts as real, and any under 50 cm⁻¹ is raised to that. Every site is taken to cover 0.2 nm², to match the calculated one, to ignore its neighbours and to trap each molecule that strikes it while it's empty. Desorption follows from that by detailed balance. “At once” marks a constant over kT/h, about 10¹³ s⁻¹, where this theory fails and no spread is given. A reaction's rate is how fast an unreacted site is converted for good, if that were its only reaction. A product can fall back until its by-product leaves, or until a further step uses it up, which is assumed to take a second. Only the time that a site spends unreacted is counted, so a rate can exceed that step's. An H atom that splits off an arriving molecule on a metal is assumed not to return. The rate includes the wait for a molecule, so it can't exceed the collisions, and methods that all reach that limit may still differ on the barrier. Tunnelling, other conformers and a weakly bound molecule's free gliding are left out, so the spread isn't the whole error. These are single steps on an ideal face, and not rates of growth.", "celsius": [150, 250, 350, 450], "gas_pressure_Pa": 10, "log10_collisions_with_a_site_per_second": [4.4, 4.4, 4.4, 4.3], "the_whole_molecule": {"vibrations": "calculated", "entropy_of_adsorption_J_per_mol_K_at_250_C_and_1_bar": -206, "desorption": {"log10_prefactor_per_second_at_250_C": 19.0, "arrhenius_activation_energy_eV_at_250_C": {"r²SCAN+rVV10": 4.12, "rev-vdW-DF2": 3.65, "optB88-vdW": 3.51}, "log10_rate_constant_per_second": {"r²SCAN+rVV10": [-30.2, -20.7, -14.4, -9.8], "rev-vdW-DF2": [-24.5, -16.2, -10.5, -6.5], "optB88-vdW": [-22.9, -14.8, -9.4, -5.5], "spread": [7.3, 5.9, 5.0, 4.3]}}, "log10_share_of_sites_taken_if_it_did_not_react": {"r²SCAN+rVV10": [0.0, 0.0, 0.0, 0.0], "rev-vdW-DF2": [0.0, 0.0, 0.0, 0.0], "optB88-vdW": [0.0, 0.0, 0.0, 0.0], "spread": [0.0, 0.0, 0.0, 0.0]}}, "reactions": [{"equation": "BuCN → C₅H₈N* + H*, by C–H scission", "note": "By r²SCAN+rVV10 at 250 °C its H could return within a second, so its rate holds only if that H is carried off.", "vibrations": "calculated", "over_its_transition_state_from_the_bound_molecule": {"log10_prefactor_per_second_at_250_C": 12.4, "arrhenius_activation_energy_eV_at_250_C": {"r²SCAN+rVV10": 0.62, "rev-vdW-DF2": 0.62, "optB88-vdW": 0.72}, "log10_rate_constant_per_second": {"r²SCAN+rVV10": [5.0, 6.4, 7.4, 8.1], "rev-vdW-DF2": [5.0, 6.4, 7.4, 8.1], "optB88-vdW": [3.8, 5.5, 6.6, 7.4], "spread": [1.2, 0.9, 0.8, 0.7]}}, "log10_reverse_rate_constant_per_second": {"r²SCAN+rVV10": [0.0, 2.7, 4.5, 5.8], "rev-vdW-DF2": [1.6, 4.0, 5.6, 6.7], "optB88-vdW": [2.0, 4.2, 5.8, 6.9], "spread": [2.0, 1.5, 1.3, 1.1]}, "log10_chance_that_a_colliding_molecule_reacts_before_it_leaves": {"r²SCAN+rVV10": [0.0, 0.0, 0.0, 0.0], "rev-vdW-DF2": [0.0, 0.0, 0.0, 0.0], "optB88-vdW": [0.0, 0.0, 0.0, 0.0], "spread": [0.0, 0.0, 0.0, 0.0]}, "log10_rate_per_site_per_second": {"r²SCAN+rVV10": [4.3, 4.4, 4.4, 4.3], "rev-vdW-DF2": [4.3, 4.4, 4.4, 4.3], "optB88-vdW": [3.7, 4.4, 4.4, 4.3], "spread": [0.6, 0.0, 0.0, 0.0]}}]}, "run_times": ["placing of the adsorbate's starts, by geometry alone: 3 s on 4 vCPUs (AMD EPYC).", "relaxations with a learned potential, and not DFT, 2 runs (79 atoms): 1 to 47 s each on one shared H100.", "anneals by molecular dynamics, and relaxations with a learned potential, and not DFT, 2 runs (79 atoms): 55 to 78 s each on one shared H100.", "search for poses with the learned potential PET-MAD-S 1.6.0 and D3 (79 atoms): 1,011 s on 16 vCPUs (AMD EPYC).", "r²SCAN+rVV10 relaxation, with the learned potential PET-MAD choosing the steps, 7 runs (64 to 79 atoms): 89 to 809 s each on 16 vCPUs (AMD EPYC, Intel Xeon).", "r²SCAN+rVV10 single point, with a search for lower electronic states, 5 runs (64 to 79 atoms): 486 to 2,477 s each on 16 vCPUs (AMD EPYC, Intel Xeon).", "r²SCAN+rVV10 relaxation of a molecule in the DFT code, with the learned potential PET-MAD choosing the steps (15 atoms): 27 s on 8 vCPUs (AMD EPYC).", "r²SCAN+rVV10 single point of a molecule in the DFT code, with a search for lower electronic states (15 atoms): 30 s on 8 vCPUs (AMD EPYC).", "search for the step's paths with the learned potential PET-MAD and D3(BJ) (79 atoms): 2,123 s on 16 vCPUs (AMD EPYC).", "r²SCAN+rVV10 search for saddles and their ends in the DFT code, with the learned potential PET-MAD choosing the steps (79 atoms): 2,258 s on 32 vCPUs (AMD EPYC).", "rev-vdW-DF2 single point of a molecule in the DFT code, with a search for lower electronic states (15 atoms): 19 s on 8 vCPUs (AMD EPYC).", "optB88-vdW single point of a molecule in the DFT code, with a search for lower electronic states (15 atoms): 19 s on 8 vCPUs (AMD EPYC).", "RPBE single point of a molecule in the DFT code, with a search for lower electronic states (15 atoms): 11 s on 8 vCPUs (AMD EPYC).", "rev-vdW-DF2 single point, with a search for lower electronic states, 2 runs (64 to 79 atoms): 253 to 348 s each on 16 vCPUs (AMD EPYC).", "optB88-vdW single point, with a search for lower electronic states, 2 runs (64 to 79 atoms): 310 to 374 s each on 16 vCPUs (AMD EPYC).", "RPBE single point, with a search for lower electronic states, 2 runs (64 to 79 atoms): 242 to 619 s each on 16 vCPUs (AMD EPYC, Intel Xeon).", "rev-vdW-DF2 single points on 3 structures in the DFT code, with a search for lower electronic states (79 atoms): 3,858 s on 16 vCPUs (Intel Xeon).", "optB88-vdW single points on 3 structures in the DFT code, with a search for lower electronic states (79 atoms): 1,619 s on 16 vCPUs (AMD EPYC).", "RPBE single points on 3 structures in the DFT code, with a search for lower electronic states (79 atoms): 3,233 s on 16 vCPUs (Intel Xeon).", "r²SCAN+rVV10 force constants by finite differences in the DFT code, 6 runs (79 atoms): 1,988 to 6,905 s each on 16 vCPUs (AMD EPYC, Intel Xeon).", "r²SCAN+rVV10 force constants by finite differences in the DFT code (15 atoms): 410 s on 8 vCPUs (AMD EPYC)."]}